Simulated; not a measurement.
{"formula": "ZrCo2Zn", "space_group": "P4/mmm", "property": "magnetic ground state among collinear orders", "method": {"name": "r²SCAN", "program": "dft", "known_error": "On metals of V to Ni other than oxides and halides in our tests, it told rightly whether a magnet has a net moment or is an antiferromagnet in 82 of 96, made strong magnets' net moments 14% too large on average, and gave moments to 13 of 22 that have no magnetic order. Its competing phases and elements may have used any of our builds. Put on one zero, their energies agreed within 0.13 meV per atom in nine of ten, but about one magnetic run in fifty ended in another state."}, "notes": ["The moments are spins alone, and a site's is that within a sphere whose radius is about 0.4 of its atom's shortest bond.", "r²SCAN puts the magnetic metals Cr, Fe and Co too low in energy beside many of their compounds, so one that has been made can seem unstable, most of all where that element is among its competing phases.", "Plain r²SCAN's moments in the antiferromagnetic metals that we tested were about right where the measured ones are large, but 1 to 2 μB too high where those are about 2 μB or less. Plain r²SCAN also gives moments, small or large, to many metals that have no magnetic order."], "caution": "Some of these results are doubtful; see the notes after them.", "values": {"magnetic_order": "antiferromagnetic", "kind_of_order_is_decided_in_this_method": true, "net_moment_μB_per_formula_unit": 0.0, "site_moments_μB": {"Co": [1.23, -1.23]}, "list_of_orders": [{"order": "the ground state's order (spins opposed in none of the Co–Co pairs at 2.91 Å and all at 3.25 Å)", "energy_meV_per_magnetic_atom": -55}, {"order": "spins opposed in half of the Co–Co pairs at 2.91 Å and none at 3.25 Å (1.0 μB on Co)", "energy_meV_per_magnetic_atom": -27}, {"order": "spins opposed in all of the Co–Co pairs at 2.91 Å and none at 3.25 Å (0.9 μB on Co)", "energy_meV_per_magnetic_atom": -9.4}, {"order": "no moments", "energy_meV_per_magnetic_atom": 0}]}, "structure": {"cell": {"a": 4.121, "c": 3.248}, "sites": [["Zr", "1a", 0, 0, 0], ["Co", "2e", 0, 0.5, 0.5], ["Zn", "1c", 0.5, 0.5, 0]], "relaxed_in": "r²SCAN", "starting_structure": "a calculated one from the Open Quantum Materials Database"}, "ground_state": {"method": "r²SCAN", "program": "dft", "energy_above_hull_meV_per_atom": 126}, "notes_on_the_results": {"notes": ["By their coarse meshes of k-points, the list's energies can be several meV off.", "Another structure of this formula, one from the Materials Project in space group Fm-3m, lies 92 meV per atom below the crystal.", "Spins are parallel out to 2.91 Å, and opposed in all of the Co–Co pairs at 3.25 Å and in none at 4.12 Å. The spins form alternating (001) layers, 3.2 Å apart.", "This is the lowest state found from 14 collinear starts. The list's distances and energies, per Co, are from rougher runs with fewer k-points, on one structure close to the final one. With the two compared states relaxed and with the full k-points, this state lies 35 meV per Co below the state without moments."]}}